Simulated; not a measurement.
{"formula": "MgTiO3", "space_group": "R3c", "property": "core-level binding energy in X-ray photoemission", "of": {"line": "Ti 2p3/2"}, "method": {"name": "HSE06 without the valence electrons' spin–orbit coupling, with a core electron taken out of one atom in a supercell of 80 atoms, and the valence electrons relaxed (ΔSCF)", "program": "dft", "known_error": "In our tests without moments, this calculation in HSE06 missed 25 measured lines of B to Ti by 0.45 eV on average, mostly on the low side."}, "notes": ["The hole leaves the supercell charged. The DFT code adds 0.47 eV for its periodic images, with the electrons' permittivity of 4.4 to 4.9 that it gives in r²SCAN.", "Counted from the valence band's top, an energy tells as much of that top as of the atom's charge, and a spectrum that is counted from the Fermi level would lie higher.", "The energies are the calculation's own, with no measured line to set their scale. In the supercell, the DFT code's search for a lower state of the electrons was off. Satellites, vibrations and surfaces are left out.", "The remaining notes are on the crystal's structure and ground state.", "In a wide-gap oxide of Ti, V, Nb, Ta, Mo or W, the gap in r²SCAN is typically 0 to 15% below the measured edge of absorption, by our tests."], "caution": "The crystal's structure or ground state is in some doubt; see the notes after the results.", "values": {"binding_energy_from_the_valence_band_top_eV": 454.86, "counted_from": "the valence band's top"}, "structure": {"cell": {"a": 5.069, "c": 13.74}, "sites": [["Mg", "6a", 0, 0, 0], ["Ti", "6a", 0, 0, 0.2141], ["O", "18b", 0.0426, 0.3465, 0.2735]], "relaxed_in": "r²SCAN", "starting_structure": "a calculated one from the Materials Cloud three-dimensional crystals database, as copied in the data set Massive Atomic Diversity"}, "ground_state": {"method": "r²SCAN", "program": "dft", "energy_above_hull_meV_per_atom": 21, "magnetic_order": "none"}, "notes_on_the_results": {"notes": ["The same calculation in plain r²SCAN gives 457.69 eV. Part of that difference is the core's own, and alike in all of the element's crystals.", "The remaining notes are on the crystal's structure and ground state.", "The crystal lies 21 meV per atom above another structure of this formula, a measured one (COD 9003758) in space group R-3."]}, "run_times": {"this_property": ["HSE06 single point (10 atoms, 72 k-points): 6 s on 16 vCPUs (AMD EPYC).", "r²SCAN DFPT permittivity and Born charges with their ground state (10 atoms, 108 k-points, 108-point k-mesh for the density and further k-points of its own for the field's response): 8 s on 4 vCPUs (AMD EPYC).", "pydefect, image-charge correction: 2 s on 4 vCPUs (AMD EPYC).", "HSE06 ΔSCF core-level binding energy from a ground state and a spin-polarised core-hole run (80 atoms, 9 k-points): 23 min on 16 vCPUs (AMD EPYC).", "r²SCAN single point (10 atoms, 72 k-points): 3 s on 4 vCPUs (AMD EPYC).", "r²SCAN ΔSCF core-level binding energy from a ground state and a spin-polarised core-hole run (80 atoms, 9 k-points): 43 s on 16 vCPUs (AMD EPYC).", "Together these used 6.3 vCPU-hours."]}}